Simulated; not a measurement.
{"formula": "Li5Ni4FeO10", "space_group": "C2/m", "property": "band gap", "method": {"name": "HSE06, without phonons or spin–orbit coupling", "program": "dft", "known_error": "In our tests on 44 magnetic insulators of 3d metals, HSE06 missed the measured gap, mostly an edge of absorption, by 0.7 eV on average, and was usually too wide."}, "notes": ["Whether the gap is direct is left open, since the calculated cell is nearly 5 copies of a smaller one, whose bands it folds together.", "HSE06 can hold up moments and open a false gap in a compound that is really a metal, as many with one d electron or a mixed valence are.", "The remaining notes are on the crystal's structure and ground state.", "r²SCAN+U can choose the wrong magnetic order, or give one to a crystal that really has none.", "With a U, an order of the d orbitals can distort a crystal far more than it really does."], "caution": "The crystal's structure or ground state is in some doubt; see the notes after the results.", "values": {"band_gap_eV": 1.91, "gap_type": null, "least_direct_gap_eV": null, "sizes_of_the_largest_moments_within_atomic_spheres_μB": {"Fe": 4.01, "Ni": 0.87, "O": 0.34}}, "structure": {"cell": {"a": 5.134, "b": 2.807, "c": 23.669, "beta": 91.68}, "sites": [["Li", "2a", 0, 0, 0], ["Li", "4i", 0.2001, 0, 0.6037], ["Li", "4i", 0.4024, 0, 0.1983], ["Ni", "4i", 0.104, 0, 0.2974], ["Ni", "4i", 0.2988, 0, 0.9009], ["Fe", "2d", 0, 0.5, 0.5], ["O", "4i", 0.0672, 0, 0.1438], ["O", "4i", 0.1619, 0, 0.4518], ["O", "4i", 0.2621, 0, 0.7472], ["O", "4i", 0.3352, 0, 0.0545], ["O", "4i", 0.4703, 0, 0.3422]], "relaxed_in": "r²SCAN+U (U = 2.4 eV on Ni and 2.5 eV on Fe)", "starting_structure": "a calculated one from the Materials Project"}, "ground_state": {"method": "r²SCAN+U", "program": "dft", "energy_above_hull_meV_per_atom": 17, "band_gap_eV": 0.31, "magnetic_order": "ferromagnetic", "kind_of_order_is_decided_in_this_method": false}, "notes_on_the_results": {"notes": ["The remaining notes are on the crystal's structure and ground state.", "The crystal's relaxation began in space group R-3m with 20 atoms in the primitive cell, and didn't keep that symmetry.", "The magnetic order is undecided, since the lowest states are too close to rank with confidence.", "The gap depends on the order: in r²SCAN+U and on the same k-points, another state, with a net moment of 2.0 μB per formula unit, has a gap that is 0.06 eV wider."]}, "run_times": {"this_property": ["HSE06 single point with band energies (20 atoms, 64 k-points, bands at 8 k-points, spin-polarised): 69 s on 16 vCPUs (Intel Xeon)."]}}